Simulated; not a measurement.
{"formula": "TiVRuAl", "space_group": "F-43m", "property": "plasma frequency and Fermi velocity", "method": {"name": "r²SCAN", "program": "The DFT code and BoltzTraP2 26.3.1", "known_error": "In our tests on 28 metals, its plasma frequencies missed the measured ones by 13% in the median and were mostly too high, most of all in the magnets Fe and FeSn, at 1.7 and 2.6 times the measured."}, "notes": ["BoltzTraP2 interpolated the bands from 120 irreducible k-points. The sums over the Fermi surface are at 300 K, without spin–orbit coupling. The plasma frequency is Drude's, unscreened. All electrons are taken to have one mean free path λ, which isn't calculated. Correlations that make electrons heavier are left out.", "These are the figures of the magnetic order that is given, and can change much with that order.", "The remaining notes are on the crystal's structure and ground state.", "r²SCAN can give a metal moments that are too large, or that the real one lacks, and can choose the wrong order."], "structure": {"cell": {"a": 6.142}, "sites": [["Ti", "4a", 0, 0, 0], ["V", "4c", 0.25, 0.25, 0.25], ["Ru", "4d", 0.75, 0.75, 0.75], ["Al", "4b", 0.5, 0.5, 0.5]], "relaxed_in": "r²SCAN", "starting_structure": "a calculated one from the Alexandria database"}, "values": {"plasma_frequency_eV": 3.55, "rms_fermi_velocity_1e5_m_per_s": 3.03, "resistivity_times_mean_free_path_1e-16_ohm_m2": 12.1, "spin_polarisation_of_current_percent": 37}, "ground_state": {"method": "r²SCAN", "program": "dft", "energy_above_hull_meV_per_atom": 46, "magnetic_order": "ferromagnetic"}, "notes_on_the_results": {"notes": ["The mean plasma frequency is 2.94 eV for the majority spin and 1.99 eV for the minority spin, which add in squares. In these sums the two spins have 0.47 and 0.29 states per eV and atom, with root-mean-square velocities of 3.21 and 2.73 × 10⁵ m/s. With one relaxation time, the current's spin polarisation is 37%, in favour of the majority spin."]}, "run_times": {"this_property": ["r²SCAN single point with band energies, 2 runs (4 atoms, 16×16×16 k-mesh, spin-polarised): 25 s (bands at 56 k-points) and 28 s (bands at 120 k-points) on 4 vCPUs (Intel Xeon).", "r²SCAN single point with band energies (4 atoms, 16×16×16 k-mesh, bands at 320 k-points, spin-polarised): 17 s on 16 vCPUs (Intel Xeon).", "BoltzTraP2, band interpolation and Boltzmann transport, 2 runs (4 atoms, 6 bands): 6 s (56 irreducible k-points) and 6 s (120 irreducible k-points) on 4 vCPUs (AMD EPYC).", "Together these used 8.9 vCPU-minutes."]}}